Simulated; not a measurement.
{"formula": "Rb2NaZnF6", "space_group": "Fm-3m", "property": "magnetic ground state among collinear orders", "method": {"name": "r²SCAN", "program": "dft", "known_error": "On oxides and halides that come out as metals without a U in our tests, it told rightly whether a magnet has a net moment or is an antiferromagnet in 25 of 44, and gave moments to 32 of 38 that have no magnetic order. Its competing phases and elements may have used any of our builds. Put on one zero, their energies agreed within 0.13 meV per atom in nine of ten, but about one magnetic run in fifty ended in another state."}, "notes": ["The moments are spins alone, and a site's is that within a sphere whose radius is about 0.4 of its atom's shortest bond.", "Without a U, r²SCAN can turn an insulating oxide or halide with moments into a metal.", "r²SCAN can give a metal moments that are too large, or that the real one lacks, and can choose the wrong order."], "caution": "Some of these results are doubtful; see the notes after them.", "structure": {"cell": {"a": 8.41}, "sites": [["Rb", "8c", 0.25, 0.25, 0.25], ["Na", "4a", 0, 0, 0], ["Zn", "4b", 0.5, 0.5, 0.5], ["F", "24e", 0.2688, 0, 0]], "relaxed_in": "r²SCAN", "starting_structure": "a calculated one from the Alexandria database"}, "values": {"magnetic_order": "ferromagnetic", "kind_of_order_is_decided_in_this_method": true, "net_moment_μB_per_formula_unit": 1.0, "magnetisation_T": 0.078, "site_moments_μB": {"Zn": 0.27, "F": 0.12}, "spin_polarisation_at_fermi_level_percent": -100, "whole_band_gap_of_the_insulating_spin_eV": 7.6, "list_of_orders": [{"order": "parallel spins", "energy_meV_per_magnetic_atom": 0}, {"order": "spins opposed in 1/4 of the Zn–Zn pairs at 5.95 Å", "energy_meV_per_magnetic_atom": 9.3}, {"order": "spins opposed in half of the Zn–Zn pairs at 5.95 Å", "energy_meV_per_magnetic_atom": 16.5}, {"order": "spins opposed in 2/3 of the Zn–Zn pairs at 5.95 Å", "energy_meV_per_magnetic_atom": 33}]}, "ground_state": {"method": "r²SCAN", "program": "dft", "energy_above_hull_meV_per_atom": 0}, "notes_on_the_results": {"notes": ["By their coarse meshes of k-points, the list's energies can be several meV off.", "The polarisation is averaged over about 0.1 eV, and is negative since it favours the minority spin.", "This is the lowest state found from nine collinear starts. The list's distances and energies, per Zn, are from rougher runs with fewer k-points, on the structure relaxed from parallel spins. With the two compared states relaxed and with the full k-points, the best other state of short period (spins opposed in half of the pairs at 5.95 Å) lies 14.7 meV per Zn higher. An order that turns over less often, as with two layers up and two down, or unevenly, as with one spin in four, lies closer to parallel spins, at +8.9 meV per Zn with the full k-points, but isn't counted as the best other state. The list leaves out the state without moments, which lies at +165.", "The Zn ions lie on a symmetry axis and, by a rough count from the net moment, may have their d level partly filled. Uniform strains that split it led to no clearly lower state, but no run started from a Jahn–Teller distortion that alternates from ion to ion. So r²SCAN could have missed a gap that needs such a distortion, or an order of the orbitals or charges.", "It is a half-metal, with its gap in the majority spin."]}}